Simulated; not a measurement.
{"formula": "Cs2AgBaBr5", "space_group": "Cmc2_1", "property": "band gap", "method": {"name": "HSE06, without phonons or spin–orbit coupling, but for the values that name the coupling", "program": "dft"}, "values": {"band_gap_eV": 4.03, "gap_type": "direct", "valence_top_at": "Γ", "conduction_bottom_at": "Γ", "least_direct_gap_eV": 4.03, "band_gap_with_spin_orbit_eV": 4.0}, "structure": {"cell": {"a": 4.776, "b": 19.835, "c": 14.478}, "sites": [["Cs", "4a", 0, 0.1115, 0], ["Cs", "4a", 0, 0.1269, 0.3517], ["Ag", "4a", 0, 0.4614, 0.273], ["Ba", "4a", 0, 0.1869, 0.6629], ["Br", "4a", 0, 0.0246, 0.686], ["Br", "4a", 0, 0.2959, 0.0176], ["Br", "4a", 0, 0.319, 0.3153], ["Br", "4a", 0, 0.3447, 0.6755], ["Br", "4a", 0, 0.4878, 0.9407]], "relaxed_in": "r²SCAN+rVV10", "starting_structure": "a calculated one from the Alexandria database"}, "ground_state": {"method": "r²SCAN+rVV10", "program": "dft", "energy_above_hull_meV_per_atom": 41, "band_gap_eV": 3.18, "magnetic_order": "none"}, "notes_on_the_results": {"notes": ["The gap with spin–orbit coupling is HSE06's, less the 0.03 eV that the coupling takes from the gap in r²SCAN on this structure."], "on_the_method": {"known_error": "In our tests on ten ionic halides to which it gave 4 to 6 eV, HSE06 was 1.1 to 2.6 eV narrower than the measured band gap."}}, "run_times": {"this_property": ["HSE06 single point with band energies (18 atoms, 10 k-points, bands at 3 k-points): 17 s on 32 vCPUs (Intel Xeon).", "r²SCAN single point (18 atoms, 20 k-points): 29 s on 4 vCPUs (Intel Xeon).", "r²SCAN single point (18 atoms, 81 k-points): 29 s on 16 vCPUs (Intel Xeon).", "r²SCAN single point with band energies (18 atoms, 20 k-points, bands at 28 k-points): 25 s on 16 vCPUs (Intel Xeon).", "r²SCAN single point with band energies (18 atoms, 20 k-points, bands at 5 k-points): 49 s on 4 vCPUs (Intel Xeon).", "r²SCAN+SOC single point with band energies (18 atoms, 20 k-points, with a search for the band edges over many further k-points): 2.8 min on 16 vCPUs (Intel Xeon).", "Together these used 73 vCPU-minutes.", "Of these, the runs added for a study of the band edges with spin–orbit coupling (methods run: r²SCAN, r²SCAN+SOC) used 64 vCPU-minutes.", "A calculation may also rest on runs that weren't added for it."]}}